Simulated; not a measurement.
{"step": "Rh(C2H4)2* → Rh(C2H4)* + C2H4*", "face": "Rh(111)", "about": "Part of a network of reactions for the thermal atomic layer deposition of Rh on itself. The slab was cut from the crystal at rev-vdW-DF2's lattice (a = 3.811 Å), and is 6.6 Å thick, with its lowest 50% of atoms held. In rev-vdW-DF2's tests of this slab with Cl, CO and an adatom, a finer k-mesh than the energies' moved an energy of adsorption by up to 0.01 eV (0.6%), a wider cell (where the site was the same) by 0.04 eV (2.1%), and more held layers by 0.06 eV (3.0%), where the percentages are of those energies' mean size. The clean slab has no moment in rev-vdW-DF2, but r²SCAN+rVV10 has a magnetic state that is 3 meV an atom lower, which isn't used.", "method": "Plane-wave PAW DFT in our DFT code. rev-vdW-DF2 made the structures and vibrations, from starts that learned potentials proposed, and r²SCAN+rVV10, optB88-vdW and RPBE are single points on those structures. optB88-vdW is close kin to rev-vdW-DF2, so their agreement shows little, and RPBE has no dispersion, so it binds large fragments too weakly. A star marks what is adsorbed. Each fragment is alone in its cell on a clean face, where a film that grows is crowded and rough. Energies are electronic, with no zero-point energy unless they say so. The slab is Rh64, with its lowest 32 atoms held, in a cell of 1.01 nm² by 25 Å, with a dipole correction. Its k-mesh is 2×2 shifted for structures and 3×3 shifted for energies, which are extrapolated from a Gaussian smearing of 0.2 eV. Each energy had a search for lower electronic states. rev-vdW-DF2's also tested for a magnet, and the other methods have spin only where it found one. Wavenumbers are with the slab held still, so by the reduced mass the stretch of a bond to one of its atoms is too low, by up to about half where that atom is much the lighter. Reactants and products are each at their lowest found, and apart, from runs that aren't among those timed here. Atoms count as bonded within 1.22 times the sum of their covalent radii plus 0.1 Å, and hollows of different stacking aren't told apart.", "search": "The learned potential PET-MAD began 32 scans, and refined the lowest, which it also tried at 24 other places. Another learned potential climbed from 32 copies of the lowest tops. DFT tried 5 of the lowest paths, and a lower one may exist. Moves between sites and conformers are taken to be faster than the step. One calculator jumped between all these structures, which is the likely cause of any warning on its trajectory's energy.", "known_errors": ["Against 15 barriers of small molecules on Ru, Rh, Ir and NiAl, derived from measurements (three are those of functionals that match molecular beams, one of them RPBE), the mean absolute error was 0.41 eV (46% of the mean size) in rev-vdW-DF2, 0.50 (55%) in r²SCAN+rVV10, 0.35 (39%) in optB88-vdW and 0.16 (18%) in RPBE. On average rev-vdW-DF2 put the 7 from the gas 0.56 eV (77%) too low, the 5 splittings on the surface 0.29 eV (31%) too low and the 3 recombinations 0.28 eV (22%) too high. In rev-vdW-DF2, 29 differences between them of over 0.2 eV (0.87 on average) were 58% off, and 86% had the right sign. So rev-vdW-DF2 missed our pass mark (0.2 eV and 25%, with differences under 50% off and 85% right in sign). RPBE met it. Trends between faces are barely tested. No measured case had a halogen, a precursor or a large ligand, or was on Mo or a silicide.", "In all 26 whole reactions that were checked against tabulated enthalpies (of metal halides, carbonyls and RuO₄), all four methods put the way from the gaseous precursor to the film too far uphill, by a mean 1.6 to 1.9 eV a molecule (47% to 57% of the mean size). Their spread doesn't show this error, and how it's shared among the steps is unknown.", "A random 162 steps were searched again on PET-MAD alone, about three times as hard and from another seed. In rev-vdW-DF2 its top was over 0.1 eV lower (about 14% of a typical barrier) in 24, and that much higher in 11. Only 10 of the lower ones were converged saddles that lead to the products, and those were at most 0.5 eV lower.", "As a test of the program alone, VASP made r²SCAN+rVV10 single points on the same structures for 1099 steps of smaller fragments without spin. Its barriers differed from our DFT code's by a mean 0.004 eV (0.6% of their mean size), and by at most 0.03."], "outcome": "The top is a saddle that was converged on DFT's forces, with a negative curvature along its mode. DFT relaxations from its two sides gave the structures before and after it. Those could stop at 0.05 eV/Å, so either may be a shelf and no true minimum.", "top_above_the_reactants_eV": {"rev-vdW-DF2": 0.09, "r²SCAN+rVV10": 0.11, "optB88-vdW": 0.11, "RPBE": 0.16, "range": "0.07 eV, 60% of their mean size (0.02 eV without RPBE)"}, "reaction_energy_eV": {"rev-vdW-DF2": -0.11, "r²SCAN+rVV10": -0.08, "optB88-vdW": -0.11, "RPBE": -0.23, "range": "0.15 eV, 113% of their mean size (0.03 eV without RPBE)", "signs": "agree"}, "rates": {"about": "By transition-state theory, at kT/h over the highest in free energy of the top and the two sides, with no tunnelling, diffusion or count of equivalent paths. Where two fragments meet, a constant is per site, and is to be multiplied by both coverages. The adsorbate's atoms vibrate harmonically on a rigid slab, with imaginary modes and those under 50 cm⁻¹ raised to that, which understates the entropy of what is loosely bound.", "°C": [200, 300, 400], "forward": {"rev-vdW-DF2_zero_point_change_to_the_top_eV": -0.03, "rev-vdW-DF2_prefactor_over_the_top_at_300_°C_per_s": "1.0e+12", "log10_rate_constant_per_s": {"rev-vdW-DF2": [11.3, 11.4, 11.5], "r²SCAN+rVV10": [11.2, 11.4, 11.5], "optB88-vdW": [11.2, 11.3, 11.4], "RPBE": [10.7, 10.9, 11.1], "range": [0.6, 0.5, 0.4], "range_without_RPBE": [0.1, 0.1, 0.1]}}, "backward": {"rev-vdW-DF2_zero_point_change_to_the_top_eV": -0.06, "rev-vdW-DF2_prefactor_over_the_top_at_300_°C_per_s": "2.8e+11", "log10_rate_constant_per_s": {"rev-vdW-DF2": [9.9, 10.2, 10.4], "r²SCAN+rVV10": [10.1, 10.3, 10.5], "optB88-vdW": [9.7, 10.0, 10.2], "RPBE": [7.9, 8.5, 9.0], "range": [2.2, 1.8, 1.5], "range_without_RPBE": [0.4, 0.3, 0.3]}}}, "in_rev-vdW-DF2": {"apart": {"Rh(C2H4)2*": "Rh to 3 Rh; C to 1 Rh", "Rh(C2H4)*": "Rh to 3 Rh", "C2H4*": "C to 1 Rh (×2)"}, "along_the_path": {"before": {"eV_against_the_top_on_the_structures_mesh": -0.04, "parting_Rh1–C11_Å": 2.37, "bonded": "Rh to 3 Rh; C to 1 Rh (×2)"}, "top": {"eV_against_the_top_on_the_structures_mesh": 0.0, "parting_Rh1–C11_Å": 2.6, "bonded": "Rh to 4 Rh; C to 1 Rh (×2)"}, "after": {"eV_against_the_top_on_the_structures_mesh": -0.07, "parting_Rh1–C11_Å": 3.03, "bonded": "Rh to 3 Rh; C to 1 Rh (×2)"}}, "at_the_top": {"bonds_to_the_slab_Å": {"Rh1–Rh(s)": [2.47, 2.48, 2.87, 3.0], "C8–Rh(s)": [2.12], "C11–Rh(s)": [2.09]}, "own_bonds_Å": {"Rh1–C2": 2.12, "Rh1–C5": 2.16, "C2–C5": 1.41, "C8–C11": 1.48, "Rh1–H12": 1.89, "C11–H12": 1.16}, "bader_charge_e": -0.06, "bader_charges_e": {"Rh1": 0.2, "C2": -0.13, "C5": -0.11, "C8": -0.1, "C11": -0.14}, "work_function_eV": {"clean": 5.43, "with_it": 4.57}, "d_band_centre_of_the_bonded_atoms_when_clean_eV": -1.77, "largest_move_of_a_slab_atom_Å": 0.22, "wavenumbers_cm-1": "45i 49 74 90 109 139 164 166 199 377 401 424 474 583 613 702 792 825 865 904 927 934 1013 1040 1126 1185 1197 1373 1396 1404 1469 2316 2938 2949 3005 3017 3020 3077 3102", "structure_Å": "Rh1 0.00 0.00 1.98; C2 -0.68 0.31 3.96; H3 0.10 0.86 4.50; H4 -0.96 -0.65 4.39; C5 -1.56 0.99 3.09; H6 -2.55 0.57 2.88; H7 -1.49 2.07 2.98; C8 1.15 -3.15 2.16; H9 0.13 -3.15 2.57; H10 1.75 -3.99 2.54; C11 1.83 -1.84 2.19; H12 1.30 -1.06 2.86; H13 2.87 -1.84 2.56; Rh(s) -0.64 -1.30 -0.02; Rh(s) -1.84 1.08 0.07; Rh(s) 2.10 -1.20 0.21; Rh(s) 0.85 1.23 -0.01; Rh(s) 0.82 -3.57 0.11"}}, "run_times": ["a search for a fragment's poses with the learned potential PET-MAD (77 atoms): 631 s on 16 vCPUs (AMD EPYC).", "a search for a step's saddles with the learned potential PET-MAD (77 atoms): 1,019 s on 16 vCPUs (AMD EPYC).", "rev-vdW-DF2 search for a saddle and its ends in our DFT code, with the learned potential PET-MAD choosing the steps, 5 runs (77 atoms): 363 to 1,319 s each on 16 vCPUs (AMD EPYC).", "rev-vdW-DF2 relaxation of a slab in our DFT code (64 atoms): 27 s on 16 vCPUs (AMD EPYC).", "rev-vdW-DF2 single point on a slab in our DFT code, with a search for lower electronic states, 3 runs (64 to 77 atoms): 18 to 396 s each on 16 vCPUs (AMD EPYC).", "r²SCAN+rVV10 single point on a slab in our DFT code, with a search for lower electronic states, 2 runs (64 to 77 atoms): 101 to 221 s each on 16 vCPUs (AMD EPYC).", "optB88-vdW single point on a slab in our DFT code, with a search for lower electronic states, 2 runs (64 to 77 atoms): 40 to 90 s each on 16 vCPUs (AMD EPYC).", "RPBE single point on a slab in our DFT code, with a search for lower electronic states, 2 runs (64 to 77 atoms): 29 to 64 s each on 16 vCPUs (AMD EPYC).", "searches for saddles and their ends with a learned potential, and not DFT (77 atoms): 21 s on one shared H100.", "rev-vdW-DF2 force constants of an adsorbate by finite differences in our DFT code, 3 runs (77 atoms): 515 to 578 s each on 16 vCPUs (AMD EPYC, Intel Xeon)."]}